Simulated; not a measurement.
{"formula": "YCuTe2", "space_group": "Pnma", "property": "refractive index and optical absorption", "method": {"name": "r²SCAN+rVV10 by independent particles, moved to HSE06's gap, without excitons, local fields, phonons or spin–orbit coupling", "program": "dft", "known_error": "In our tests on 54 crystals with direct gaps over 1.2 eV, it missed the refractive index measured below the gap by 3% on average, while Abbe numbers were about a quarter too high, and absorption near the edge was often only half the measured."}, "notes": ["If p, d or f levels of Te form a band edge, spin–orbit coupling mixes them, which can brighten a weak or forbidden transition, though not one that parity forbids.", "The onsets share the error of HSE06's gap. In our tests on 80 compounds of Cu or Ag, HSE06 missed the measured gap by 0.35 eV on average, and was usually too narrow.", "The remaining notes are on the crystal's structure and ground state.", "r²SCAN+rVV10 puts Cu's and Ag's filled d levels too high, so such a compound's gap is typically 0.6 to 1.1 eV too narrow, and can close.", "With spin–orbit coupling a gap in r²SCAN+rVV10 is usually too narrow, so it needn't be nearer the real one than the gap without."], "caution": "Some of these results are doubtful; see the notes after them.", "structure": {"cell": {"a": 14.896, "b": 4.314, "c": 6.944}, "sites": [["Y", "4c", 0.1241, 0.25, 0.0131], ["Cu", "4c", 0.4514, 0.25, 0.8434], ["Te", "4c", 0.2872, 0.25, 0.7387], ["Te", "4c", 0.453, 0.25, 0.2319]], "relaxed_in": "r²SCAN+rVV10", "starting_structure": "a guess, made by putting other elements into another crystal's structure, and relaxing or resizing it with learned potentials"}, "values": {"refractive_index_at_long_wavelengths": 3.18, "electronic_permittivity": 10.1, "refractive_index_at_589_nm": 4.38, "refractive_index_at_589_nm_by_polarisation": {"along a": 4.07, "along b": 4.44, "along c": 4.64}, "birefringence_at_long_wavelengths": 0.13, "birefringence_at_589_nm": 0.564, "abbe_number": null, "onset_of_direct_absorption_at_1_per_μm_eV": 1.68, "onset_above_band_gap_eV": 0.51, "onset_of_direct_absorption_at_10_per_μm_eV": 2.04, "direct_absorption_at_589_nm_per_μm": 14, "efficiency_of_an_ideal_solar_cell_0.5_μm_thick_by_direct_absorption_percent": 20.1}, "ground_state": {"method": "r²SCAN+rVV10", "program": "dft", "energy_above_hull_meV_per_atom": 38, "magnetic_order": "none"}, "notes_on_the_results": {"notes": ["Every transition is moved up by 0.38 eV, which makes the least direct gap 1.18 eV, as in HSE06. That is also its band gap, to within 0.02 eV.", "The transition across r²SCAN+rVV10's least direct gap, at Γ, is forbidden or nearly so: its Kane energy 2|p|²/m is under 0.01 eV. The first transition at that point whose mean Kane energy is 1 eV or more lies 0.88 eV higher.", "Direct absorption that is under 1 per μm, but can still matter in a thick piece, begins at the least direct gap of 1.18 eV.", "The polarisations' onsets lie close together: their spread, from where one reaches 1 per μm to where all do, is 0.08 eV.", "Up to 8 eV, the mean ε₂, smoothed by 0.1 eV, has peaks of 13 at 2.6 eV, 9.8 at 4.6 eV and 7.7 at 6.8 eV.", "Light of 589 nm lies above the direct gap, so the index there is the real part of a complex one, which we haven't tested and which can change fast with the wavelength. The mean index doesn't rise from 656 nm to 486, where it is 4.01 and 3.83, so it has no Abbe number.", "Sunlight (AM1.5G) offers 41.4 mA/cm² above the band gap of 1.17 eV, of which a film 500 nm thick on a mirror, with no reflection at its front, absorbs 25.2. With only the radiative loss of a perfect absorber with that gap, a film's efficiency would be 20.1%.", "Spin–orbit coupling, which is left out, narrows the least direct gap by 0.27 eV, and may move the onsets by as much.", "The remaining notes are on the crystal's structure and ground state.", "Another structure of this formula, one from the Materials Project in space group P2/m, lies 16 meV per atom below the crystal."]}, "run_times": {"this_property": ["HSE06 single point with band energies (16 atoms, 32 k-points, bands at 6 k-points): 61 s on 32 vCPUs (Intel Xeon).", "HSE06 single point (16 atoms, 32 k-points): 43 s on 32 vCPUs (Intel Xeon).", "r²SCAN+rVV10 single point with independent-particle optics (16 atoms, 80 k-points, 224 bands, k·p interpolation between the k-points): 3.5 min on 4 vCPUs (Intel Xeon).", "r²SCAN+rVV10 single point with independent-particle optics (16 atoms, 80 k-points, 1 k-point for the optics, 45 empty bands): 41 s on 16 vCPUs (Intel Xeon).", "Together these used 80 vCPU-minutes."]}}